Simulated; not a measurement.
{"formula": "Sc2ZrMoO8", "space_group": "Cmmm", "property": "effective masses", "method": {"name": "r²SCAN without spin–orbit coupling or phonons, as the bare bands' conductivity masses, averaged over each edge's carriers at 300 K", "program": "The DFT code and BoltzTraP2 26.3.1", "known_error": "In our tests against HSE06 with spin–orbit coupling, r²SCAN's mean masses were 8% off for the electrons of 12 semiconductors and 13% off for the holes of nine, which were mostly too light."}, "notes": ["A carrier's mass is the harmonic mean over directions.", "The distance to the next band is the least at one k-point, among the states within 0.1 eV of the edge.", "Coordinates of k are in the reciprocal axes of the conventional cell.", "The remaining notes are on the crystal's structure and ground state.", "The gap in r²SCAN is typically 20 to 30% too narrow, by our tests."], "values": {"electron_mass_mₑ": 1.7, "electron_masses_by_direction_mₑ": {"along c": 0.92, "along b": 1.4, "along a": 48}, "electron_density_of_states_mass_mₑ": 3.0, "effective_density_of_conduction_states_at_300_K_per_cm3": 1.3e+20, "conduction_bottom_at": "zone-boundary point k = (0, 1, 0)", "distance_to_the_next_conduction_band_eV": 0.34, "hole_mass_mₑ": 2.1, "hole_masses_by_direction_mₑ": {"along b": 1.8, "along c": 2.2, "along a": 2.5}, "hole_density_of_states_mass_mₑ": 2.1, "effective_density_of_valence_states_at_300_K_per_cm3": 7.9e+19, "valence_top_at": "Γ", "distance_to_the_next_valence_band_eV": 0.39}, "structure": {"cell": {"a": 6.69, "b": 6.839, "c": 6.299}, "sites": [["Sc", "4k", 0, 0, 0.2482], ["Zr", "2b", 0.5, 0, 0], ["Mo", "2c", 0.5, 0, 0.5], ["O", "4g", 0.196, 0, 0], ["O", "4h", 0.2151, 0, 0.5], ["O", "8n", 0, 0.3121, 0.2718]], "relaxed_in": "r²SCAN", "starting_structure": "a calculated one from the Alexandria database"}, "ground_state": {"method": "r²SCAN", "program": "dft", "energy_above_hull_meV_per_atom": 76, "magnetic_order": "none"}, "run_times": {"this_property": ["r²SCAN single point with band energies (12 atoms, 72 k-points, bands at 75 k-points): 10 s on 4 vCPUs (AMD EPYC).", "r²SCAN single point with band energies, 4 runs (12 atoms, 72 k-points): from 8 s (bands at 256 k-points) to 10 s (bands at 320 k-points) on 16 vCPUs (AMD EPYC), summing to 37 s.", "BoltzTraP2, band interpolation and Boltzmann transport (12 atoms, 4 bands, 576 irreducible k-points): 6 s on 4 vCPUs (AMD EPYC).", "Together these used 11 vCPU-minutes."]}}